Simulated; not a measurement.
{"formula": "W3MnB4", "space_group": "Pmm2", "property": "surface energy and work function", "of": {"face": "(1 0 0)", "terminations": ["W2B2, with WMnB2 at 1.53 Å beneath it as cut", "WMnB2, with W2B2 at 1.53 Å beneath it as cut"]}, "method": {"name": "r²SCAN on a slab", "program": "dft", "known_error": "In our r²SCAN tests on four faces of Fe and Ni, work functions were 0.25 to 1.0 eV too low, and Fe's mean surface energy matched measurement; other magnets' are untested."}, "notes": ["The slab was started in the crystal's magnetic order, and no other was tried at the face.", "The surface stress is rough: in our test on one face of a metal, it went from 0.8 to 1.9 N/m with the mesh and the thickness.", "The moments are sizes, for each element's outermost atoms, however deep those lie. Each is within a sphere whose radius is about 0.4 of its atom's shortest bond, so a change in that bond at the face changes the value by that alone.", "The cut breaks 23.1 W–B (2.30 to 2.31 Å), 23.1 W–W (2.81 to 3.07 Å), 11.6 W–Mn (2.77 to 2.80 Å), 7.7 B–B (1.84 to 1.86 Å), 7.7 Mn–B (2.26 Å) and 3.9 Mn–Mn (3.07 Å) bonds per nm², for the two new faces together.", "The slab's two sides differ, so its energy and stress are their means, and any pair of numbers is in the order of the terminations.", "The slab is bare and stoichiometric. A learned potential (PET-OMat) chose its cut and starting positions, from which r²SCAN relaxed it, with its middle held. A reconstruction may have been missed, and no other thickness was tried.", "The values leave out spin–orbit coupling.", "The remaining notes are on the crystal's structure and ground state.", "r²SCAN can give a metal moments that are too large, or that the real one lacks, and can choose the wrong order."], "structure": {"cell": {"a": 3.068, "b": 3.138, "c": 8.272}, "sites": [["W", "1a", 0, 0, 0], ["W", "1b", 0, 0.5, 0.4893], ["W", "1c", 0.5, 0, 0.7022], ["Mn", "1d", 0.5, 0.5, 0.2102], ["B", "1a", 0, 0, 0.2773], ["B", "1b", 0, 0.5, 0.7913], ["B", "1c", 0.5, 0, 0.4005], ["B", "1d", 0.5, 0.5, 0.9181]], "relaxed_in": "r²SCAN", "starting_structure": "a calculated one from the Materials Project", "slab": {"atoms": 32, "thickness_A": 12.3, "surface_cell": {"a": 3.14, "b": 8.27, "gamma": 90.0}}}, "values": {"mean_surface_energy_J_per_m2": 3.51, "work_function_eV": [4.44, 4.43], "mean_tensile_surface_stress_averaged_over_directions_N_per_m": 2.8, "outer_atoms_move_out_from_slab_middle_A": [{"W": -0.14, "B": -0.04}, {"W": -0.1, "Mn": -0.01, "B": -0.04}], "moment_within_spheres_of_topmost_atoms_μB": [{"Mn": 2.48}, {"Mn": 3.38}], "their_moment_within_spheres_in_the_crystal_μB": [{"Mn": 2.52}, {"Mn": 2.52}]}, "ground_state": {"method": "r²SCAN", "program": "dft", "energy_above_hull_meV_per_atom": 5, "magnetic_order": "ferromagnetic"}, "run_times": {"this_property": ["The learned potential PET-OMat, first guess at the structure, which DFT may not use (8 atoms): 9 s on 4 vCPUs (AMD EPYC).", "The learned potential PET-OMat, screening and relaxations of candidate slabs, 3 runs (at most 96 atoms): from 24 s (1 face) to 2.3 min (12 faces) on 16 vCPUs, summing to 3.3 min.", "r²SCAN relaxation in a fixed cell (16 atoms, 144 k-points, spin-polarised, cell with vacuum, 5 steps): 54 s on 4 vCPUs (Intel Xeon 6975P-C).", "r²SCAN single point, 2 runs (spin-polarised): 97 s (16 atoms, 324 k-points, cell with vacuum) and 2.4 min (8 atoms, 2,592 k-points) on 4 vCPUs.", "r²SCAN relaxation in a fixed cell, 2 runs (32 atoms, 60 k-points, spin-polarised, cell with vacuum): 67 s (7 steps) and 71 s (6 steps) on 16 vCPUs (AMD EPYC).", "r²SCAN single point, 4 runs (spin-polarised): from 32 s (8 atoms, 2,646 k-points) to 70 s (32 atoms, 126 k-points, cell with vacuum) on 16 vCPUs, summing to 3.3 min.", "Together these used 2.7 vCPU-hours.", "These runs were for 3 cuts of its faces together."]}}